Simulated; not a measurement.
{"formula": "BaMg30NiO32", "space_group": "P4/mmm", "property": "relaxed structure and formation energy", "method": {"name": "r²SCAN+U (U = 2.4 eV on Ni)", "program": "dft", "known_error": "On oxides and halides with a U in our tests, it missed measured formation enthalpies by 0.03 eV per atom and volumes by 1% on average. Its competing phases and elements may have used any of our builds. Put on one zero, their energies agreed within 0.13 meV per atom in nine of ten, but about one magnetic run in fifty ended in another state."}, "notes": ["A learned potential took the relaxation's first steps, and DFT finished it. No distortion of lower symmetry was looked for, except any that an order of spins or orbitals brings, so the crystal may be unstable against one.", "The hull is built from a list of measured and predicted phases of these elements, in the same method. Most of those were relaxed by a learned potential and then loosely by DFT, which in a few left the potential's cell as it was.", "The energies of the metals with a U, and of O₂, F₂ and Cl₂, each have a shift that is fitted to measured formation enthalpies.", "A label such as Mg1 counts that element's sites, in the structure's order.", "The formation energy is relative to bcc Ba, hcp Mg, Ni's fitted energy and O₂'s fitted energy.", "In our tests on oxides of divalent Mn or Ni, the gap in r²SCAN with a U was mostly too narrow, by up to 1.8 eV.", "r²SCAN+U can choose the wrong magnetic order, or give one to a crystal that really has none."], "structure": {"cell": {"a": 8.545, "c": 8.532}, "sites": [["Ba", "1a", 0, 0, 0], ["Mg", "1c", 0.5, 0.5, 0], ["Mg", "1d", 0.5, 0.5, 0.5], ["Mg", "2e", 0, 0.5, 0.5], ["Mg", "2f", 0, 0.5, 0], ["Mg", "4j", 0.2571, 0.2571, 0], ["Mg", "4k", 0.2499, 0.2499, 0.5], ["Mg", "8s", 0.2571, 0, 0.2573], ["Mg", "8t", 0.2507, 0.5, 0.251], ["Ni", "1b", 0, 0, 0.5], ["O", "2g", 0, 0, 0.2776], ["O", "2h", 0.5, 0.5, 0.2516], ["O", "4i", 0, 0.5, 0.2555], ["O", "4l", 0.2785, 0, 0], ["O", "4m", 0.2571, 0, 0.5], ["O", "4n", 0.2556, 0.5, 0], ["O", "4o", 0.2515, 0.5, 0.5], ["O", "8r", 0.2494, 0.2494, 0.2498]], "relaxed_in": "r²SCAN+U (U = 2.4 eV on Ni)", "before_relaxation": {"source": "a calculated one from the Materials Project", "space_group": "P4/mmm", "cell": {"a": 8.545, "c": 8.526}, "sites": [["Ba", "1a", 0, 0, 0], ["Mg", "1c", 0.5, 0.5, 0], ["Mg", "1d", 0.5, 0.5, 0.5], ["Mg", "2e", 0, 0.5, 0.5], ["Mg", "2f", 0, 0.5, 0], ["Mg", "4j", 0.2571, 0.2571, 0], ["Mg", "4k", 0.25, 0.25, 0.5], ["Mg", "8s", 0.2571, 0, 0.2573], ["Mg", "8t", 0.2503, 0.5, 0.2504], ["Ni", "1b", 0, 0, 0.5], ["O", "2g", 0, 0, 0.2788], ["O", "2h", 0.5, 0.5, 0.2514], ["O", "4i", 0, 0.5, 0.2554], ["O", "4l", 0.2795, 0, 0], ["O", "4m", 0.2572, 0, 0.5], ["O", "4n", 0.2556, 0.5, 0], ["O", "4o", 0.2514, 0.5, 0.5], ["O", "8r", 0.2493, 0.2493, 0.2495]]}}, "values": {"formation_energy_eV_per_atom": -2.903, "energy_above_hull_meV_per_atom": 83, "band_gap_eV": 3.55, "density_g_per_cm3": 3.83, "volume_Å3_per_atom": 9.73, "magnetic_order": "antiferromagnetic", "kind_of_order_is_decided_in_this_method": true, "net_moment_μB_per_formula_unit": 0.0, "dimensions_of_bonding": 3, "is_polar": false, "nearest_neighbours_Å": {"Mg–O": 1.89, "Ni–O": 1.9, "Ba–O": 2.37}, "neighbours": {"Ba": "6 O (2 at 2.37 and 4 at 2.38 Å) [BaO₆ octahedron]", "Mg1, Mg2 and Mg3": "6 O at 2.08 to 2.15 Å [MgO₆ octahedron]", "Mg4": "6 O (2 at 1.89 and 4 at 2.18 Å, the nearest two 180° apart) [MgO₆ octahedron, uneven bonds]", "Mg5, Mg6, Mg7 and Mg8": "6 O at 2.07 to 2.20 Å [MgO₆ octahedron, angles 85 to 99°]", "Ni": "6 O (2 at 1.90 and 4 at 2.20 Å, the nearest two 180° apart) [NiO₆ octahedron, uneven bonds]", "O1": "1 Ni at 1.90 Å, 4 Mg at 2.20 Å and 1 Ba at 2.37 Å", "O2, O3, O6, O7 and O8": "6 Mg at 2.08 to 2.18 Å", "O4": "5 Mg (1 at 1.89 and 4 at 2.20 Å) and 1 Ba at 2.38 Å", "O5": "5 Mg (2 at 2.07, 1 at 2.08 and 2 at 2.14 Å) and 1 Ni at 2.20 Å"}, "shortest_distances_of_other_pairs_Å": {"Mg–Mg": 2.93, "Mg–Ni": 3.02, "Ba–Mg": 3.11}, "lowest_mixture_of_other_formulas": [{"formula": "MgO", "space_group": "Fm-3m", "share_of_atoms": 0.844, "formation_energy_eV_per_atom": -3.047, "structure_is_from": "the Materials Project"}, {"formula": "Mg3NiO4", "space_group": "Pm-3m", "share_of_atoms": 0.125, "formation_energy_eV_per_atom": -2.607, "structure_is_from": "the Materials Project"}, {"formula": "BaO", "space_group": "Fm-3m", "share_of_atoms": 0.031, "formation_energy_eV_per_atom": -2.833, "structure_is_from": "the Materials Project"}], "energy_above_that_mixture_meV_per_atom": 83}, "notes_on_the_results": {"notes": ["Through its 6 O, Ba shares edges with 12 Mg, and corners with 4 Mg and 2 Ni. Through its 6 O, each Mg shares edges with 0 to 1 Ba, 10 to 12 Mg and 0 to 1 Ni, and corners with 0 to 2 Ba, 4 to 6 Mg (Mg–O–Mg 170 to 180°) and 0 to 2 Ni. Through its 6 O, Ni shares edges with 12 Mg, and corners with 2 Ba and 4 Mg.", "No other structure of this formula was found to lie lower.", "The spins lie 8.5 Å or more apart and hardly couple, so they would be paramagnetic at all but the lowest temperatures.", "Occupations of the d shells' natural orbitals, out of 1 for each spin, with U = 2.4 eV on Ni: Ni, majority 1.00 × 4, 0.99 and minority 1.00 × 3, 0.20, 0.12.", "Whether the band gap is direct is left open, since the calculated cell, of 128 atoms, is nearly 64 copies of a smaller one, whose bands it folds together."]}, "run_times": {"relaxation_and_ground_state": ["The learned potential PET-OMat, first guess at the structure, which DFT may not use (64 atoms): 15 s on 4 vCPUs (Intel Xeon).", "r²SCAN+U single point, 10 runs (spin-polarised): from 17 s (64 atoms, 54 k-points) to 46 s (128 atoms, 8 k-points, light settings) on 16 vCPUs, summing to 5.3 min.", "r²SCAN+U single point (64 atoms, 3×3×3 k-mesh, light settings): 38 s on 4 vCPUs (Intel Xeon).", "r²SCAN+U relaxation (64 atoms, 3×3×3 k-mesh, spin-polarised, 5 steps): 37 s on 16 vCPUs (Intel Xeon).", "r²SCAN+U single point with band energies, 2 runs (128 atoms, 3×3×3 k-mesh, spin-polarised): 2.7 min (bands at 34 k-points) and 3.8 min (bands at 26 k-points) on 16 vCPUs (Intel Xeon).", "Together these used 3.4 vCPU-hours."]}}